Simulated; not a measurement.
{"formula": "AlSbO3", "space_group": "P2_12_12_1", "property": "electric field gradients and quadrupole couplings", "method": {"name": "r²SCAN+rVV10", "program": "dft", "known_error": "In our tests on 74 crystals, 83 quadrupole couplings of various elements lay typically 10% from the measured ones, and within 25% four times in five, though small ones can be far off."}, "notes": ["The gradients are for atoms at rest. Vzz is the tensor's principal value of largest size. A coupling is the size of eQVzz/h, for the isotope's tabulated quadrupole moment Q (Stone, IAEA, INDC(NDS)-0833, 2021). A site's number counts its element's sites in the structure's order.", "Spin–orbit coupling is left out, which can move the gradients at and beside Sb. In our tests it moved some heavy elements' by next to nothing, and Bi's in Bi₂Se₃ by over half.", "The remaining notes are on the crystal's structure and ground state.", "The gap in r²SCAN+rVV10 is typically 20 to 30% too narrow, by our tests."], "caution": "The crystal's structure or ground state is in some doubt; see the notes after the results.", "values": {"sites": {"Al": {"Vzz_1e21_V_per_m2": -1.85, "asymmetry": 0.18, "isotope": "27Al", "quadrupole_coupling_size_MHz": 6.56, "highest_NQR_line_MHz": 1.96}, "Sb": {"Vzz_1e21_V_per_m2": -43.4, "asymmetry": 0.56, "Vzz_axis": "at 47° to its shortest bond (to O)", "isotope": "121Sb", "quadrupole_coupling_size_MHz": 570, "highest_NQR_line_MHz": 162}, "O1": {"Vzz_1e21_V_per_m2": -6.68, "asymmetry": 0.56, "isotope": "17O", "quadrupole_coupling_size_MHz": 4.13, "highest_NQR_line_MHz": 1.18}, "O2": {"Vzz_1e21_V_per_m2": 6.91, "asymmetry": 0.1, "isotope": "17O", "quadrupole_coupling_size_MHz": 4.28, "highest_NQR_line_MHz": 1.28}, "O3": {"Vzz_1e21_V_per_m2": 9.13, "asymmetry": 0.22, "isotope": "17O", "quadrupole_coupling_size_MHz": 5.65, "highest_NQR_line_MHz": 1.68}}}, "structure": {"cell": {"a": 5.025, "b": 5.39, "c": 11.163}, "sites": [["Al", "4a", 0.2439, 0.0819, 0.4885], ["Sb", "4a", 0.2455, 0.4346, 0.191], ["O", "4a", 0.0943, 0.651, 0.0495], ["O", "4a", 0.1058, 0.9607, 0.8482], ["O", "4a", 0.234, 0.1518, 0.0906]], "relaxed_in": "r²SCAN+rVV10", "starting_structure": "a calculated one from the Alexandria database"}, "ground_state": {"method": "r²SCAN+rVV10", "program": "dft", "energy_above_hull_meV_per_atom": 117, "magnetic_order": "none"}, "notes_on_the_results": {"notes": ["By Löwdin's projections, Sb's p orbital along the axis of Vzz holds 0.86 electrons, and the two across it 0.50 each on average. These counts move charge from anions to cations, so they compare only between sites with like neighbours, and to about 0.03 electron. In our tests such counts followed large changes of a gradient, but not always those of about 10%.", "The remaining notes are on the crystal's structure and ground state.", "Another structure of this formula, one from Alexandria in space group R-3, lies 116 meV per atom below the crystal."]}, "run_times": {"this_property": ["r²SCAN+rVV10 single point with electric field gradients (20 atoms, 144 k-points): 26 s on 16 vCPUs (Intel Xeon).", "r²SCAN+rVV10 single point (20 atoms, 144 k-points): 23 s on 16 vCPUs (Intel Xeon).", "Together these used 13 vCPU-minutes."]}}